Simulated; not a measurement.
{"formula": "Ca6N3Br2F", "space_group": "P-3m1", "property": "orbital make-up of the electronic states", "method": {"name": "r²SCAN, with Löwdin's projections of the states", "program": "our DFT code", "known_error": "In our tests on 61 crystals, our DFT code and VASP agreed within 0.05 eV on a centre and 1 point on a share nine times in ten, but another choice of orbitals often changes a share by 10 to 60% of itself, and typically moves a centre by 0.1 eV, or by 0.3 for an early metal's d and 0.7 for a metal's p."}, "notes": ["Our DFT code projects the states on free atoms' orbitals, made orthogonal by Löwdin's method, and our own script averages over energy, so counts and shares are approximate.", "A shell's centre is the mean energy of the middle 80% of its filled states, over all its element's atoms, and its marks are the means around their 10% and 90% points. Its count includes its share of the bonds, so a formally empty shell has one too.", "What a shell has below the lowest energy that is counted, as in the 2s bands of N, O and F, is left out, so its count can be short.", "Energies are from the valence-band top, and states are counted down to −12 eV. A shell may have gaps between its marks, so its centre is a mean and needn't be a level. Weight in a distant band can pull a mark far out, and the centre too.", "The shares of the highest filled and the lowest empty state are means over any states that are degenerate with them. Those within 0.3 eV can differ, since a flatter band nearby can outweigh that state.", "The rest of the states lies in shells that aren't named, such as most elements' outer s, or in no orbital, as between the atoms. At the lowest empty state it is so large that the named shells are a poor description. Most metals' empty p shells aren't projected on, so their neighbours' counts and shares take in part of that weight.", "The empty d shell of Ca is projected on for the shares, and not for the counts.", "The d shell of Ca is wide enough to take in part of the neighbours' states, so its weight in the filled states can be too high.", "These states are calculated without spin–orbit coupling, which would split Br 4p.", "The remaining notes are on the crystal's structure and ground state.", "The gap in r²SCAN is typically 20 to 30% too narrow, by our tests."], "values": {"filled_shells": {"N 2p": {"electrons_per_atom": 4.9, "centre_eV": -0.4, "lower_mark_eV": -1.0, "upper_mark_eV": -0.1}, "Br 4p": {"electrons_per_atom": 5.7, "centre_eV": -3.9, "lower_mark_eV": -4.9, "upper_mark_eV": -2.6}, "F 2p": {"electrons_per_atom": 5.8, "centre_eV": -5.98, "lower_mark_eV": -6.2, "upper_mark_eV": -5.8}}, "shares_within_0.3_eV_of_the_valence_band_top_percent": {"N 2p": 76, "Ca 3d": 20, "the rest": 3}, "shares_within_0.3_eV_of_the_conduction_band_bottom_percent": {"Ca 3d": 63, "N 2p": 2, "the rest": 35}, "shares_of_the_highest_filled_state_percent": {"N 2p": 78, "Ca 3d": 19, "Br 4p": 1, "the rest": 2}, "shares_of_the_lowest_empty_state_percent": {"Ca 3d": 10, "N 2p": 1, "the rest": 89}}, "structure": {"cell": {"a": 3.646, "c": 19.391}, "sites": [["Ca", "2c", 0, 0, 0.2934], ["Ca", "2d", "1/3", "2/3", 0.0631], ["Ca", "2d", "1/3", "2/3", 0.5806], ["N", "1a", 0, 0, 0], ["N", "2d", "1/3", "2/3", 0.3564], ["Br", "2d", "1/3", "2/3", 0.8218], ["F", "1b", 0, 0, 0.5]], "relaxed_in": "r²SCAN", "starting_structure": "a calculated one, made by putting other elements into a structure from the Materials Project or the Crystallography Open Database and relaxing it with the learned potential PET-OMat"}, "ground_state": {"method": "r²SCAN", "program": "our DFT code", "energy_above_hull_meV_per_atom": 10, "magnetic_order": "none"}, "run_times": {"this_property": ["Our DFT code, r²SCAN single point with density of states, 2 runs (12 atoms, 192 k-points, 972-point k-mesh for the density of states): 8 to 20 s each on 16 vCPUs.", "Of these, the runs added for the analysis of the shells (methods run: r²SCAN) used 2.1 vCPU-minutes.", "Of these, the runs added for the analysis of the band edges (methods run: r²SCAN) used 5.3 vCPU-minutes.", "A calculation may also rest on runs that weren't added for it."]}}